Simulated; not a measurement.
{"title": "A matched pair for the selective deposition of HfO₂: Hf(NMe₂)₄, with no inhibitor, on W(110) and on hydroxylated Si₃N₄", "precursor": "Hf(NMe₂)₄ [tetrakis(dimethylamido)hafnium]", "series": ["Selective deposition: Hf(NMe₂)₄ [tetrakis(dimethylamido)hafnium], with no inhibitor, on two surfaces. The first is bare W(110), and the second is each member in turn"], "method": "Plane-wave PAW DFT, on periodic slabs. Learned potentials quenched any glass and proposed the poses and paths, and r²SCAN+rVV10 refined the lowest, so it gives the structures, bond lengths and charges. The other functionals' energies are single points on those structures, with hybrids only where the slab has a gap. A lower pose or path may exist, and only a few sorts of first reaction were searched.", "known_errors": "Such calculations failed our test of whether they predict a measured selectivity. A kinetic rule, which we fixed beforehand, turned their energies into a call of growth on one surface, on the other, or with no selectivity. It was right for 22 of 50 published cases (44%), where always saying “no selectivity” is right for 25. Of the 25 selective cases it got 6 and had 3 backwards, and it called 9 of the other 25 selective. Where all the functionals agreed it was right for 19 of 38. On 24 further cases it got 11, as does that same guess. This tests the slabs, the energies and that rule together, and says nothing of any one energy's accuracy. The simpler comparisons of rates that are given here weren't tested themselves, and neither they nor the methods' agreement should be read as a forecast of whether or where a film grows. Each surface is one small, ideal patch, which is taken to stay as it is. A rate is that of the most reactive site that was found, however scarce, so a face with few such sites can seem as reactive as one with many. Steps, grain boundaries, dirt, later reactions, the precursor's decomposition in the gas and the growth of nuclei are left out, so a ratio of first steps' rates isn't a film's selectivity. This method's transition states missed our check against measurements: r²SCAN+rVV10 put 18 of 19, mostly of small molecules on silicon and metals, lower against the gas than experiments do, and was off by 0.38 eV on average (76% of their mean size, or 3.7 decades in a rate at 250 °C), and rev-vdW-DF2 by 0.30 eV (59%). A second check judged r²SCAN+rVV10's mean errors by pass marks that we fixed beforehand. Its measurements are mostly of small molecules, and its desorptions mostly of weakly bound ones, near 200 K. The 55 free-energy barriers to desorption from metals were 22% off, mostly too high, which passes, but is no better than guessing one value for all (rev-vdW-DF2 was 30% off, mostly too low, and misses). Without Au and Ag r²SCAN+rVV10's error is 32%, which would miss. The 31 on bare oxides and graphite were 18% off, which passes (rev-vdW-DF2 was 29% off, and misses). The 20 prefactors of desorption were 1.5 decades off, mostly too high, which only just passes, but is no better than guessing one value for all. The 16 free-energy barriers to a first reaction on metals were 26% off, mostly too low, which misses (rev-vdW-DF2 was 26% off, mostly too low, and misses). The 14 free-energy barriers to a layer's decomposition on metals were 51% off, mostly too high, which misses, and is no better than guessing one value for all (rev-vdW-DF2 was 50% off, and misses). The worst was four times too high, in a perfect layer that left its fragments no free site, and 3 more layers gave no value. The 10 chances that a precursor reacts at a collision were 4.2 decades off, too high in 8, which misses, and is no better than guessing one value for all (rev-vdW-DF2 was 4.0 decades off, too high in 8, and misses). About half of those references are our estimates from the dose that saturates a face, whereas the calculation is for its best site. The 12 chances that H₂ or CH₄ reacts at a collision with a metal were 1.6 decades off, too high in 12, which passes (rev-vdW-DF2 was 1.0 decades off, too high in 10, and passes). The 43 full layers' densities were 27% off, which misses. On metals the outcome was right for 42 of 43 molecules that react on heating, and 18 of 27 that leave whole, which misses. Another 5 of its slowest cases hadn't ended. No rate was checked for a precursor of Mo, Ru or Hf, on a native oxide, or for any precursor on a layer. The hydroxylated Si₃N₄ slab isn't in its lowest form. The values here count from the slab as it was prepared, unless they say otherwise.", "definitions": "Energies are electronic ones, in eV, with no zero-point term. A binding energy, a top and a reaction energy count from the surface and the molecule apart, and are negative where they lie lower. A reaction's top is its highest saddle, or what stands in for one, and its products may lie higher still. Its barrier is that top above the whole molecule's bound state, as it's given. No barrier was searched between that state and the gas or a path's start, so the desorption barrier is taken as the binding's size. A reaction's values are those of the site where its path was followed, and its product may lie lower at another. A table of the fastest reaction's rates takes each method's own fastest at each temperature. A star marks what is bound to the surface, and ·H a molecule or ligand that has taken up a hydrogen.", "rates": {"about": "Rates are by transition-state theory, from each named method's energies on r²SCAN+rVV10's structures, with a value for each temperature. The spread is the range of the methods' logarithms. rev-vdW-DF2 and optB88-vdW are close kin, so their agreement shows little. Gases are ideal, with their translation, rigid rotation, symmetry number and spin. Calculated vibrations are r²SCAN+rVV10's harmonic ones, of the whole molecule and of the surface's light atoms that it engages. A small imaginary one counts as real, and any under 50 cm⁻¹ is raised to that. Estimated vibrations come from a rule of ours, which turns a gas's rigid motions into soft vibrations and is fitted to calculated ones, so their prefactors are only typical ones. On 919 calculated states, most of them outside that fit, it misses the free energy's thermal part by 12% on average (about 13-fold in a rate at 280 °C), and by far more with bulky ligands, so it's shifted to match a like calculated state where there is one. Every site is taken to cover 0.2 nm², to match the calculated one, to ignore its neighbours and to trap each molecule that strikes it while it's empty. Desorption follows from that by detailed balance. “At once” marks a constant over kT/h, about 10¹³ s⁻¹, where this theory fails and no spread is given. A reaction's rate is how fast an unreacted site is converted for good, if that were its only reaction. A product can fall back until its by-product leaves, or until a further step uses it up, which is assumed to take a second. Only the time that a site spends unreacted is counted, so a rate can exceed that step's. An H atom that splits off an arriving molecule on a metal is assumed not to return. The rate includes the wait for a molecule, so it can't exceed the collisions, and methods that all reach that limit may still differ on the barrier. Tunnelling, other conformers and a weakly bound molecule's free gliding are left out, so the spread isn't the whole error. These are single steps on an ideal face, and not rates of growth.", "celsius": [150, 250, 350], "pressures_Pa": {"precursor": 10}}, "surfaces": {"W(110)": {"is": "bare W(110)", "work_function_eV": {"r²SCAN+rVV10": 4.99}}, "hydroxylated Si₃N₄": {"is": "β-Si₃N₄(0001) with 6.0 OH and 6.0 NH per nm²", "note": "The crystal's own narrow channels run straight through the slab, to its held back. Its lowest empty level lies at its back.", "slab's_band_edges_from_the_vacuum_eV": {"r²SCAN+rVV10": {"highest_filled": -6.61, "lowest_empty": -1.92}, "HSE06-D3(BJ)": {"highest_filled": -7.25, "lowest_empty": -2.17}}}}, "precursor_on_the_clean_surfaces": {"W(110)": {"cell": "1.13 nm², 64 atoms before the gas, 3×3 k-points and 510 eV", "whole_molecule": {"held_by": "3 bonds between its Hf and the face's W and 3 bonds between its N and the face's W", "shortest_distances_Å": {"its Hf to the face's W": 2.97, "its N to the face's W": 2.3}, "its_most_stretched_bond": "Hf–N, by 7%", "bader_charge_of_the_bound_molecule_e": -0.37, "binding_energy_eV": {"r²SCAN+rVV10": -4.02, "rev-vdW-DF2": -3.41, "optB88-vdW": -3.36, "spread": "0.66 eV (16%)"}, "vibrations": "calculated", "desorption": {"log10_prefactor_per_second_at_250_C": 23.8, "log10_rate_constant_per_second": {"r²SCAN+rVV10": [-23.7, -14.6, -8.5], "rev-vdW-DF2": [-16.6, -8.8, -3.6], "optB88-vdW": [-15.9, -8.3, -3.2], "spread": [7.8, 6.3, 5.3]}}}, "fastest_reaction_by_r²SCAN+rVV10_at_250_C": {"equation": "Hf(NMe₂)₄ → C₈H₂₃HfN₄* + H*, by C–H scission", "sort": "scission of one of its C–H bonds", "lengths_at_its_top_Å": {"C–H, parting": 1.48}, "bader_charge_of_the_gas's_atoms_at_its_end_e": -1.24, "barrier_eV": {"r²SCAN+rVV10": 0.4, "rev-vdW-DF2": 0.37, "optB88-vdW": 0.44, "spread": "0.07 eV (18%)"}, "top_eV": {"r²SCAN+rVV10": -3.62, "rev-vdW-DF2": -3.04, "optB88-vdW": -2.92, "spread": "0.70 eV (19%)"}, "reaction_energy_eV": {"r²SCAN+rVV10": -4.89, "rev-vdW-DF2": -4.13, "optB88-vdW": -3.96, "spread": "0.93 eV (19%)"}, "vibrations": "calculated", "log10_prefactor_per_second_at_250_C": 13.2}, "log10_rate_of_the_fastest_reaction_per_site_per_second": {"r²SCAN+rVV10": [4.1, 4.1, 4.0], "rev-vdW-DF2": [4.1, 4.1, 4.0], "optB88-vdW": [4.1, 4.1, 4.0], "spread": [0.0, 0.0, 0.0]}, "other_reactions": [{"equation": "Hf(NMe₂)₄ → Hf(NMe₂)₃* + NMe₂*", "doubts": ["Some of these results are doubtful; see the notes after them."], "r²SCAN+rVV10": {"top_eV": -3.58, "reaction_energy_eV": -4.24}, "notes_on_the_results": {"doubts": ["At 250 °C its product mostly falls back.", "One of its bonds parts where no saddle was located, so its saddle is that of another stage."]}}]}, "hydroxylated Si₃N₄": {"cell": "1.50 nm², 150 atoms before the gas, 1×1 k-points and 540 eV", "whole_molecule": {"held_by": "2 hydrogen bonds between its N and the face's H", "shortest_distances_Å": {"its N to the face's H": 1.76}, "bader_charge_of_the_bound_molecule_e": 0.15, "binding_energy_eV": {"r²SCAN+rVV10": -1.04, "rev-vdW-DF2": -0.86, "optB88-vdW": -1.18, "HSE06-D3(BJ)": -1.03, "ωB97M-V": -1.05, "spread": "0.32 eV (31%)"}, "vibrations": "calculated", "desorption": {"log10_prefactor_per_second_at_250_C": 20.6, "log10_rate_constant_per_second": {"r²SCAN+rVV10": [9.3, 11.5, 12.9], "rev-vdW-DF2": [11.4, "at once", "at once"], "optB88-vdW": [7.6, 10.1, 11.8], "HSE06-D3(BJ)": [9.4, 11.6, 13.0], "ωB97M-V": [9.2, 11.4, 12.8], "spread": [3.8, null, null]}}}, "fastest_reaction_by_r²SCAN+rVV10_at_250_C": {"equation": "O–H* + Hf(NMe₂)₄ → O–Hf(NMe₂)₃* + HNMe₂", "doubts": ["Some of these results are doubtful; see the notes after them."], "sort": "exchange of its NMe₂ with the face's O–H", "lengths_at_its_top_Å": {"O–H, parting": 1.16, "H–N, forming": 1.34, "Hf–O, forming": 3.83}, "barrier_eV": {"r²SCAN+rVV10": 0.08, "rev-vdW-DF2": -0.01, "optB88-vdW": 0.05, "HSE06-D3(BJ)": 0.03, "ωB97M-V": 0.19, "spread": "0.20 eV"}, "top_eV": {"r²SCAN+rVV10": -0.95, "rev-vdW-DF2": -0.87, "optB88-vdW": -1.14, "HSE06-D3(BJ)": -1.0, "ωB97M-V": -0.86, "spread": "0.28 eV (29%)"}, "reaction_energy_with_the_by_product_in_the_gas_eV": {"r²SCAN+rVV10": -1.59, "rev-vdW-DF2": -1.44, "optB88-vdW": -1.69, "HSE06-D3(BJ)": -1.73, "ωB97M-V": -1.68, "spread": "0.29 eV (18%)"}, "desorption_barrier_of_the_by_product_eV": {"r²SCAN+rVV10": 0.32, "rev-vdW-DF2": 0.21, "optB88-vdW": 0.32, "HSE06-D3(BJ)": 0.19, "ωB97M-V": 0.33, "spread": "0.14 eV (44%)"}, "vibrations": "calculated", "notes_on_the_results": {"doubts": ["Another proposed path, which might be lower, came to nothing in DFT."]}}, "log10_rate_of_the_fastest_reaction_per_site_per_second": {"r²SCAN+rVV10": [4.1, 4.1, 4.0], "rev-vdW-DF2": [4.1, 4.1, 3.7], "optB88-vdW": [4.1, 4.1, 4.0], "HSE06-D3(BJ)": [4.1, 4.1, 4.0], "ωB97M-V": [4.1, 4.1, 3.7], "spread": [0.0, 0.0, 0.3]}, "other_reactions": [{"equation": "N–H* + Hf(NMe₂)₄ → N–Hf(NMe₂)₃* + HNMe₂", "doubts": ["Some of these results are doubtful; see the notes after them."], "r²SCAN+rVV10": {"top_eV": -0.35}, "notes_on_the_results": {"doubts": ["Its top is a constrained structure, and no saddle."]}}]}}, "comparison": {"about": "These are calculated steps on ideal slabs, and no forecast of whether or where a film grows, even where the methods agree. A rule that we built on such steps called 22 of 50 published cases of selective deposition rightly (44%), where always saying “no selectivity” gets 25. What follows comes from the same states as the rates above. The precursor's uptake is how often an empty site gains it for at least a second. Where the bound molecule stays that long, every collision is assumed to count, less any that a calculated saddle before that state turns back. Otherwise it's the collisions times the chance of its likeliest reaction that leaves its central atom there. It has a range where a product can fall back or carry that atom off, or where the whole molecule, if it ignored its neighbours, would fill most sites but leaves within a second, as the further step that uses that state up takes a second or no time. Where r²SCAN+rVV10 has a by-product leave within that second, its calculated exit is the further step, and gives no range.", "log10_of_the_precursor's_uptake_on_W(110)_over_that_on_hydroxylated Si₃N₄": {"r²SCAN+rVV10": [0.0, 0.0, 0.1], "rev-vdW-DF2": [0.0, 0.0, 0.3], "optB88-vdW": [0.0, 0.0, 0.0], "spread": [0.0, 0.0, 0.3]}, "at_250_C": "By r²SCAN+rVV10, on W(110) the precursor binds by 4.0 eV and stays, and is assumed to be taken up at every collision, which is an upper limit, as any barrier on its way in is left out. On hydroxylated Si₃N₄ the precursor is taken up by reacting (O–H* + Hf(NMe₂)₄ → O–Hf(NMe₂)₃* + HNMe₂), at about 10^4 s⁻¹. Its calculated uptake is within tenfold on the two by all 3 methods. It's over 1 s⁻¹ on both by all 3 methods."}, "run_times": {"about": "Measured hours of all the calculations that this pair draws on, most of which other records share. A card is a GPU.", "programs": ["dft", "dft", "PET-MAD-S 1.6.0", "simple-dftd3 1.7"], "r²SCAN+rVV10": {"core_hours": 411.29}, "rev-vdW-DF2": {"core_hours": 17.92}, "optB88-vdW": {"core_hours": 15.88}, "HSE06-D3(BJ)": {"core_hours": 0.2, "card_hours": 0.04}, "ωB97M-V": {"core_hours": 0.43, "card_hours": 0.1}, "searches, and other runs": {"core_hours": 206.24, "card_hours": 0.09}}}